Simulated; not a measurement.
{"formula": "FeIr", "space_group": "R-3m", "property": "relaxed structure and formation energy", "method": {"name": "r²SCAN", "program": "dft", "known_error": "On magnetic metals in our tests, it missed measured formation enthalpies by 0.08 eV per atom and volumes by 2% on average. Its competing phases and elements may have used any of our builds. Put on one zero, their energies agreed within 0.13 meV per atom in nine of ten, but about one magnetic run in fifty ended in another state."}, "notes": ["A learned potential took the relaxation's first steps, and DFT finished it. No distortion of lower symmetry was looked for, except any that an order of spins or orbitals brings, so the crystal may be unstable against one.", "The values with spin–orbit coupling rest on a further run, with no atom moved and the spins started along c. All the others leave it out.", "The hull is built from a list of measured and predicted phases of these elements, in the same method. Most of those were relaxed by a learned potential and then loosely by DFT, which in a few left the potential's cell as it was.", "In our tests the cohesive energies of 22 transition metals missed by 0.4 eV per atom on average, and a compound carries its elements' errors in proportion.", "The states at the Fermi level are averaged over about 0.1 eV.", "The formation energy is relative to ferromagnetic bcc Fe and fcc Ir.", "The relaxed crystal is itself among the listed phases, one from the Materials Project.", "r²SCAN puts the magnetic metals Cr, Fe and Co too low in energy beside many of their compounds, so one that has been made can seem unstable, most of all where that element is among its competing phases. In our tests, the formation energies of CoSb, Co₂P, Zr₂Co, HfCo₂, FeGe, FeSi and Cr₃Si lay about 0.1 to 0.2 eV per atom above measured ones, but those of Pt's alloys with Cr or Fe (CrPt₃, FePt, FePt₃ and Fe₃Pt) lay about as far below.", "r²SCAN can give a metal moments that are too large, or that the real one lacks, and can choose the wrong order."], "structure": {"cell": {"a": 2.69, "c": 12.742}, "sites": [["Fe", "3a", 0, 0, 0], ["Ir", "3b", 0, 0, 0.5]], "relaxed_in": "r²SCAN", "before_relaxation": {"source": "a calculated one from the Materials Project", "space_group": "R-3m", "cell": {"a": 2.717, "c": 12.749}, "sites": [["Fe", "3a", 0, 0, 0], ["Ir", "3b", 0, 0, 0.5]]}}, "values": {"formation_energy_eV_per_atom": -0.121, "energy_above_hull_meV_per_atom": 80, "cohesive_energy_eV_per_atom": 6.02, "band_gap_eV": 0.0, "states_at_fermi_level_per_eV_per_atom": 0.72, "unenhanced_sommerfeld_coefficient_mJ_per_K2_per_mol_of_atoms": 1.7, "density_g_per_cm3": 15.48, "volume_Å3_per_atom": 13.31, "magnetic_order": "antiferromagnetic", "kind_of_order_is_decided_in_this_method": true, "net_moment_μB_per_formula_unit": 0.0, "formation_energy_with_spin_orbit_eV_per_atom": -0.124, "band_gap_with_spin_orbit_eV": 0.0, "states_at_fermi_level_with_spin_orbit_per_eV_per_atom": 0.74, "dimensions_of_bonding": 3, "is_polar": false, "nearest_neighbours_Å": {"Fe–Ir": 2.63}, "neighbours": {"Fe": "6 Ir at 2.63 Å and 6 Fe at 2.69 Å [cuboctahedron]", "Ir": "6 Fe at 2.63 Å and 6 Ir at 2.69 Å [cuboctahedron]"}, "lowest_mixture_of_other_formulas": [{"formula": "Fe9Ir7", "space_group": "Pm-3m", "share_of_atoms": 0.8, "formation_energy_eV_per_atom": -0.153, "structure_is_by_analogy": true}, {"formula": "FeIr3", "space_group": "I4/mmm", "share_of_atoms": 0.2, "formation_energy_eV_per_atom": -0.099, "structure_is_from": "the Materials Project"}], "energy_above_that_mixture_meV_per_atom": 22}, "notes_on_the_results": {"notes": ["The crystal lies 80 meV per atom above another structure of this formula, one built by analogy with a form of FeRh, in space group Pm-3m. That structure has a formation energy of −0.200 eV per atom and 13.4 Å³ per atom, and is listed with 2 atoms in its primitive cell. On its own mesh of k-points, that structure's gap is zero in r²SCAN."]}, "run_times": {"relaxation_and_ground_state": ["The learned potential PET-OMat, first guess at the structure, which DFT may not use (2 atoms): 6 s on 4 vCPUs (Intel Xeon).", "r²SCAN single point, 8 runs: from 6 s (2 atoms, 432 k-points, spin-polarised) to 21 s (4 atoms, 1,568 k-points, spin-polarised, light settings) on 4 vCPUs (Intel Xeon), summing to 94 s.", "r²SCAN single point, 5 runs (spin-polarised, light settings): from 4 s (4 atoms, 1,568 k-points) to 30 s (8 atoms, 800 k-points) on 16 vCPUs, summing to 95 s.", "r²SCAN relaxation, 2 runs (spin-polarised): 28 s (4 atoms, 784 k-points, 6 steps) and 32 s (2 atoms, 4,000 k-points, 5 steps) on 4 vCPUs (Intel Xeon).", "r²SCAN relaxation, 3 runs (spin-polarised): from 9 s (4 atoms, 4,563 k-points, 5 steps) to 25 s (8 atoms, 360 k-points, 8 steps) on 16 vCPUs, summing to 44 s.", "r²SCAN single point with band energies (4 atoms, 4,563 k-points, bands at 438 k-points, spin-polarised): 13 s on 16 vCPUs (Intel Xeon).", "r²SCAN single point with density of states (4 atoms, 2,646 k-points, spin-polarised): 6 s on 16 vCPUs (AMD EPYC).", "r²SCAN+SOC single point with density of states (4 atoms, 2,646 k-points): 22 s on 16 vCPUs (Intel Xeon).", "Together these used 59 vCPU-minutes."]}}